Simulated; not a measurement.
{"formula": "Eu6RuO12", "space_group": "R-3", "property": "orbital make-up of the electronic states", "method": {"name": "r²SCAN, with Löwdin's projections of the states", "program": "our DFT code", "known_error": "In our tests on 61 crystals, our DFT code and VASP agreed within 0.05 eV on a centre and 1 point on a share nine times in ten, but another choice of orbitals often changes a share by 10 to 60% of itself, and typically moves a centre by 0.1 eV, or by 0.3 for an early metal's d and 0.7 for a metal's p."}, "notes": ["Our DFT code projects the states on free atoms' orbitals, made orthogonal by Löwdin's method, and our own script averages over energy, so counts and shares are approximate.", "A shell's centre is the mean energy of the middle 80% of its filled states, over all its element's atoms, and its marks are the means around their 10% and 90% points. Its count includes its share of the bonds, so a formally empty shell has one too.", "What a shell has below the lowest energy that is counted, as in the 2s bands of N, O and F, is left out, so its count can be short.", "Energies are from the Fermi level, and states are counted down to −12 eV. A shell may have gaps between its marks, so its centre is a mean and needn't be a level. Weight in a distant band can pull a mark far out, and the centre too.", "Densities of states are of both spins, and are converged to about 5%, except beside narrow peaks and in dips. Those at the Fermi level are averaged over about 0.1 eV, so beside a steep edge they take in its tail.", "The rest of the states lies in shells that aren't named, such as most elements' outer s, or in no orbital, as between the atoms. Most metals' empty p shells aren't projected on, so their neighbours' counts and shares take in part of that weight.", "The d shell of Eu is wide enough to take in part of the neighbours' states, so its weight in the filled states and at the Fermi level can be too high.", "These states are calculated without spin–orbit coupling, which would split Eu 4f.", "The remaining notes are on the crystal's structure and ground state.", "r²SCAN can make the volume of a compound of divalent Eu 5% too small. It also binds trivalent Eu too weakly, by about 0.6 eV for each Eu atom beyond its usual error, in our test against measurement.", "r²SCAN can give a metal moments that are too large, or that the real one lacks, and can choose the wrong order."], "caution": "The crystal's structure or ground state is in some doubt; see the notes after the results.", "values": {"filled_shells": {"Eu 5d": {"electrons_per_atom": 1.1, "centre_eV": -2.99, "lower_mark_eV": -4.4, "upper_mark_eV": -1.4}, "Eu 4f": {"electrons_per_atom": 6.2, "centre_eV": -1.06, "lower_mark_eV": -2.1, "upper_mark_eV": -0.4}, "Ru 4d": {"electrons_per_atom": 5.5, "centre_eV": -4.3, "lower_mark_eV": -5.6, "upper_mark_eV": -0.5}, "O 2p": {"electrons_per_atom": 4.8, "centre_eV": -2.48, "lower_mark_eV": -4.3, "upper_mark_eV": -1.1}}, "states_at_the_fermi_level_per_eV_per_atom": 0.56, "mean_states_per_eV_per_atom_in_ranges_from_the_fermi_level": {"−1.5 to 0 eV": 1.5, "−0.3 to 0 eV": 0.78, "0 to 0.3 eV": 0.18, "0 to 1.5 eV": 0.32}, "shares_at_the_fermi_level_percent": {"Eu 4f": 53, "O 2p": 35, "Ru 4d": 8, "Eu 5d": 2, "the rest": 3}, "states_at_the_fermi_level_per_eV_per_atom_of_its_element": {"Eu 5d": 0.027, "Eu 4f": 0.94, "Ru 4d": 0.79, "O 2p": 0.31}}, "structure": {"cell": {"a": 9.867, "c": 9.506}, "sites": [["Eu", "18f", 0.0494, 0.2587, 0.6528], ["Ru", "3a", 0, 0, 0], ["O", "18f", 0.0343, 0.2259, 0.4026], ["O", "18f", 0.0443, 0.1881, 0.8926]], "relaxed_in": "r²SCAN", "starting_structure": "a guess, made by putting other elements into another crystal's structure, and relaxing or resizing it with learned potentials"}, "ground_state": {"method": "r²SCAN", "program": "our DFT code", "energy_above_hull_meV_per_atom": 0, "magnetic_order": "ferromagnetic", "kind_of_order_is_decided_in_this_method": false}, "notes_on_the_results": {"notes": ["Within 1.5 eV of the Fermi level the density of states, per eV and atom and averaged over about 0.1 eV, is highest (2.38) at −0.70 eV. It stays above half of that from −2.12 to −0.53 eV, which reaches beyond those 1.5 eV. Unaveraged, it is under 0.002, as in a gap or a very light band, from about +0.88 to +1.33 eV.", "The remaining notes are on the crystal's structure and ground state.", "Its Eu has a moment of about 6 μB, which marks it as trivalent, or nearly so. The real trivalent ion has no moment in its ground state, since its orbital moment, which is left out here, cancels its spin. r²SCAN also puts its one empty majority-spin 4f level at or just above the Fermi level, which closes any real gap or makes it far too narrow.", "The magnetic order is undecided, since the lowest states are too close to rank with confidence.", "r²SCAN puts europium's filled 4f states too high, which often closes a gap, and then makes its magnetic order unreliable. In that functional the crystal's electrons nearly fill whole bands, so the real one may well be a semiconductor.", "The ground state leaves out spin–orbit coupling, which is strong on Ru, and can change or remove the moments, and with them the order and any gap."]}, "run_times": {"this_property": ["Our DFT code, r²SCAN single point with density of states (19 atoms, 6×6×6 k-mesh, 11×11×11 k-mesh for the density of states, spin-polarised): 3.1 min on 16 vCPUs (Intel Xeon)."]}}